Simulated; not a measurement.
{"formula": "C32H34", "space_group": "P-1", "property": "relaxed structure and formation energy", "method": {"name": "r²SCAN+rVV10", "program": "dft", "known_error": "On molecular and organic crystals with hydrogen in our tests, none with a Hubbard U, it put 14 formation energies 0.1 eV per atom below their measured enthalpies, and made volumes 5% too small, on average. Its competing phases and elements may have used any of our builds. Put on one zero, their energies agreed within 0.13 meV per atom in nine of ten, but about one magnetic run in fifty ended in another state."}, "notes": ["The hull is built from a list of measured and predicted phases of these elements, in the same method. Most of those were relaxed by a learned potential and then loosely by DFT, which in a few left the potential's cell as it was.", "The formation energy leaves out zero-point energy, which matters with so much hydrogen.", "The cohesive energy is relative to free atoms, and not to free molecules.", "An organic compound can lie far above the hull and still keep, since its bonds change only over high barriers.", "The groups are judged by their atoms' distances, and leave out bonds to metals.", "A label such as C1 counts that element's sites, in the structure's order.", "The formation energy is relative to graphite and H₂ molecules.", "Our list of phases has no other structure of this formula, so none was compared.", "In a crystal of molecules, the gap in r²SCAN+rVV10 was typically 35 to 45% narrower than by G₀W₀ in our tests."], "values": {"formation_energy_eV_per_atom": -0.042, "energy_above_hull_meV_per_atom": 123, "cohesive_energy_eV_per_atom": 4.98, "band_gap_eV": 4.09, "gap_is_direct": true, "least_direct_gap_eV": 4.09, "density_g_per_cm3": 1.28, "volume_Å3_per_atom": 8.25, "magnetic_order": "none", "covalent_groups_of_non_metals_per_formula_unit": {"C32H34": 1}, "dimensions_of_bonding": 0, "is_polar": false, "nearest_neighbours_Å": {"C–H": 1.08, "C–C": 1.39}, "neighbours": {"C1, C2, C5, C6, C10, C12 and C13": "1 H at 1.08 to 1.09 Å and 2 C at 1.39 to 1.40 Å (C–C–C 119 to 121°)", "C3 and C7": "3 C at 1.40 to 1.52 Å", "C4 and C15": "1 H at 1.09 Å and 3 C at 1.53 to 1.56 Å", "C8, C11, C14 and C16": "2 H at 1.09 Å (107 to 108° apart) and 2 C at 1.53 to 1.56 Å (C–C–C 103°)", "C9": "4 C (2 at 1.52, 1 at 1.55 and 1 at 1.56 Å)", "H1, H2, H3, H4, H5, H6, H7, H8, H9, H10, H11, H12, H13, H14, H15, H16 and H17": "1 C at 1.08 to 1.09 Å"}, "lowest_mixture_of_other_formulas": [{"formula": "CH4", "space_group": "I-43m", "share_of_atoms": 0.644, "formation_energy_eV_per_atom": -0.258, "structure_is_from": "the Materials Project"}, {"formula": "C", "share_of_atoms": 0.356}], "energy_above_that_mixture_meV_per_atom": 123}, "measured": ["Measured at an unlisted temperature: a = 6.294 Å, b = 8.985 Å, c = 10.636 Å, α = 97.21°, β = 96.30° and γ = 98.60° (Organic letters, 2007; COD 1505461). The relaxed volume is 6.9% smaller. In the measured cell, the relaxed fractional coordinates put every atom but H within 0.14 Å of its measured place, and every H within 0.33 Å. A measured place of H is often rough, above all where it was found with X-rays, which hardly see H and put it too near the atom that it is bonded to.", "Measured: volume 8.86 Å³/atom (293 K, diffraction)."], "structure": {"cell": {"a": 6.036, "b": 8.764, "c": 10.576, "alpha": 97.09, "beta": 97.24, "gamma": 97.69}, "sites": [["C", "2i", 0.019, 0.0597, 0.2657], ["C", "2i", 0.0461, 0.9163, 0.304], ["C", "2i", 0.093, 0.5972, 0.6175], ["C", "2i", 0.0922, 0.6624, 0.8623], ["C", "2i", 0.1171, 0.1617, 0.6357], ["C", "2i", 0.1324, 0.4736, 0.4048], ["C", "2i", 0.1708, 0.8714, 0.7124], ["C", "2i", 0.1626, 0.5012, 0.8704], ["C", "2i", 0.1907, 0.7073, 0.7407], ["C", "2i", 0.2234, 0.5688, 0.5196], ["C", "2i", 0.2406, 0.7784, 0.9708], ["C", "2i", 0.3103, 0.0966, 0.6171], ["C", "2i", 0.3364, 0.953, 0.6549], ["C", "2i", 0.3979, 0.517, 0.8243], ["C", "2i", 0.4338, 0.6855, 0.7961], ["C", "2i", 0.4762, 0.7955, 0.9246], ["H", "2i", 0.0885, 0.3362, 0.1385], ["H", "2i", 0.0438, 0.4092, 0.8083], ["H", "2i", 0.0937, 0.2717, 0.6032], ["H", "2i", 0.1477, 0.1186, 0.2183], ["H", "2i", 0.1965, 0.866, 0.2874], ["H", "2i", 0.1692, 0.473, 0.9682], ["H", "2i", 0.1779, 0.8899, 0.9819], ["H", "2i", 0.2392, 0.456, 0.3308], ["H", "2i", 0.2431, 0.7343, 0.0631], ["H", "2i", 0.3993, 0.6218, 0.5324], ["H", "2i", 0.3965, 0.4341, 0.7381], ["H", "2i", 0.4411, 0.1571, 0.572], ["H", "2i", 0.3921, 0.2362, 0.0069], ["H", "2i", 0.4876, 0.9038, 0.6383], ["H", "2i", 0.4385, 0.2914, 0.2661], ["H", "2i", 0.4702, 0.0848, 0.0903], ["H", "2i", 0.4684, 0.5039, 0.1032]], "relaxed_in": "r²SCAN+rVV10", "before_relaxation": {"source": "a measured one from the Crystallography Open Database", "space_group": "P-1", "cell": {"a": 6.294, "b": 8.985, "c": 10.636, "alpha": 97.21, "beta": 96.3, "gamma": 98.6}, "sites": [["C", "2i", 0.0107, 0.0687, 0.2683], ["C", "2i", 0.0377, 0.9285, 0.3016], ["C", "2i", 0.0942, 0.5966, 0.6147], ["C", "2i", 0.1044, 0.6642, 0.86], ["C", "2i", 0.1182, 0.1517, 0.6414], ["C", "2i", 0.1221, 0.4714, 0.404], ["C", "2i", 0.1705, 0.8672, 0.7088], ["C", "2i", 0.174, 0.5093, 0.8685], ["C", "2i", 0.1928, 0.7071, 0.7364], ["C", "2i", 0.213, 0.5659, 0.5158], ["C", "2i", 0.2499, 0.781, 0.9646], ["C", "2i", 0.3017, 0.0928, 0.6203], ["C", "2i", 0.3264, 0.9523, 0.6535], ["C", "2i", 0.395, 0.5256, 0.8172], ["C", "2i", 0.4274, 0.6882, 0.7876], ["C", "2i", 0.4716, 0.7972, 0.9137], ["H", "2i", 0.0513, 0.336, 0.14], ["H", "2i", 0.0705, 0.4283, 0.8162], ["H", "2i", 0.0994, 0.2453, 0.6171], ["H", "2i", 0.1174, 0.1216, 0.2292], ["H", "2i", 0.1616, 0.8885, 0.2855], ["H", "2i", 0.1887, 0.4886, 0.9561], ["H", "2i", 0.1969, 0.8772, 0.9736], ["H", "2i", 0.208, 0.4529, 0.3399], ["H", "2i", 0.2587, 0.7436, 0.0463], ["H", "2i", 0.3582, 0.61, 0.5245], ["H", "2i", 0.3908, 0.4533, 0.7408], ["H", "2i", 0.4099, 0.1477, 0.5836], ["H", "2i", 0.4189, 0.2321, 0.0272], ["H", "2i", 0.4518, 0.9137, 0.6383], ["H", "2i", 0.4664, 0.2913, 0.2715], ["H", "2i", 0.4812, 0.0991, 0.1005], ["H", "2i", 0.4906, 0.489, 0.1189]]}}, "notes_on_the_results": {"notes": ["DFT reaches this structure both by itself and after a learned potential has taken the relaxation's first steps. No distortion of lower symmetry was looked for, except any that an order of spins or orbitals brings, so the crystal may be unstable against one.", "Its volume ends 7% smaller than in the measured structure from which it began. The calculation leaves out thermal and zero-point expansion.", "The strongest bonds, judged by their lengths, form separate C₃₂H₃₄ groups, and the shortest contact between those is H–H at 2.10 Å. Between atoms other than H it is C–C at 3.57 Å.", "No moments survive from a start with parallel spins.", "The band gap is direct, at a point near k = (−0.37, 0.49, 0.13). The valence bands are as high at the zone-boundary point k = (0, 0.5, −0.5), to within 0.01 eV. Here k is in the reciprocal axes of the conventional cell."]}, "run_times": {"relaxation_and_ground_state": ["The learned potential PET-MAD, first guess at the structure, which DFT may not use (66 atoms): 29 s on 4 vCPUs (Intel Xeon).", "r²SCAN+rVV10 single point, 2 runs (66 atoms, 16 k-points, spin-polarised): 12 s each on 16 vCPUs (AMD EPYC).", "r²SCAN+rVV10 relaxation, 3 runs (66 atoms): from 17 s (12 k-points, 10 steps) to 21 s (16 k-points, 10 steps) on 16 vCPUs (AMD EPYC), summing to 58 s.", "r²SCAN+rVV10 single point with band energies, 3 runs (66 atoms, 16 k-points): from 9 s (bands at 15 k-points) to 21 s (bands at 85 k-points) on 16 vCPUs (AMD EPYC), summing to 44 s.", "Together these used 36 vCPU-minutes."]}}